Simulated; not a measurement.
{"formula": "PdPtSn2", "space_group": "P2_1/m", "property": "plasma frequency and Fermi velocity", "method": {"name": "r²SCAN", "program": "The DFT code and BoltzTraP2 26.3.1", "known_error": "In our tests on 28 metals, its plasma frequencies missed the measured ones by 13% in the median and were mostly too high, most of all in the magnets Fe and FeSn, at 1.7 and 2.6 times the measured."}, "notes": ["BoltzTraP2 interpolated the bands from 2718 irreducible k-points. The sums over the Fermi surface are at 300 K, without spin–orbit coupling. The plasma frequency is Drude's, unscreened. All electrons are taken to have one mean free path λ, which isn't calculated. Correlations that make electrons heavier are left out."], "values": {"plasma_frequency_eV": 6.16, "rms_fermi_velocity_1e5_m_per_s": 9.0, "resistivity_times_mean_free_path_1e-16_ohm_m2": 12.3, "lowest_plasma_frequency_eV": 5.52, "highest_plasma_frequency_eV": 6.67, "resistivity_times_mean_free_path_along_best_axis_1e-16_ohm_m2": 10.8, "resistivity_times_mean_free_path_along_worst_axis_1e-16_ohm_m2": 14.6}, "structure": {"cell": {"a": 5.896, "b": 3.956, "c": 7.368, "beta": 115.37}, "sites": [["Pd", "2e", 0.1824, 0.25, 0.0225], ["Pt", "2e", 0.1856, 0.25, 0.5156], ["Sn", "2e", 0.6988, 0.25, 0.6858], ["Sn", "2e", 0.7023, 0.25, 0.1876]], "relaxed_in": "r²SCAN", "starting_structure": "a calculated one from the Alexandria database"}, "ground_state": {"method": "r²SCAN", "program": "dft", "energy_above_hull_meV_per_atom": 116, "magnetic_order": "none"}, "notes_on_the_results": {"notes": ["The plasma frequency is 6.67 eV along b, 6.24 normal to the ab plane and 5.52 along a, with a root mean square of 6.16. On their own k-mesh, these sums have 0.35 states per eV and atom at the Fermi level.", "The resistivity times λ is 10.8 × 10⁻¹⁶ Ω m² along b, 12.1 at 2° from the normal to the ab plane and 14.6 at 2° from a, with a harmonic mean of 12.3."]}, "run_times": {"this_property": ["r²SCAN single point with band energies, 8 runs (8 atoms, 270 k-points): from 7 s (bands at 144 k-points) to 27 s (bands at 1,359 k-points) on 16 vCPUs (AMD EPYC), summing to 2.0 min.", "BoltzTraP2, band interpolation and Boltzmann transport, 4 runs (8 atoms): from 13 s (5 bands, 144 irreducible k-points) to 54 s (5 bands, 2,718 irreducible k-points) on 4 vCPUs (Intel Xeon), summing to 1.7 min.", "Together these used 38 vCPU-minutes."]}}